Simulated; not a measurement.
{"material": "monolayer Bi₂Se₃ on CoSi₂(111)", "family": "contacts to monolayer semiconductors", "design": {"channel": "Bi2Se3", "contact": "CoSi2", "face": null}, "system": "monolayer Bi₂Se₃ on CoSi₂(111)", "channel": "Bi₂Se₃", "contact": "CoSi₂", "contact_structure": "fluorite", "contact_face": "(111)", "method": "One unstrained sheet on a slab of the contact, relaxed in r²SCAN+rVV10 by our DFT code, with 0.1 eV of Gaussian smearing, from a structure that the learned potential PET-MAD had chosen and relaxed. The Fermi level and the electrostatic potential are from r²SCAN+rVV10 single points in our DFT code. The work of separation is from r²SCAN+rVV10 single points on the whole and its two parts, in our DFT code. The free sheet's HSE06 band edges, from our DFT code, with spin–orbit shifts from HSE06 runs with and without the coupling in our DFT code, are placed by the electrostatic potential at the sheet's innermost atoms. The values are the cells' weighted mean. The check against measurements used spin–orbit shifts from r²SCAN+rVV10 in VASP, and wasn't repeated with the shifts that are used here.", "check_against_measurements": {"summary": "Against published spectra of 18 monolayers on clean conductors (such as those of Bruix et al.), hole barriers were 0.20 eV off (root mean square, and 0.64 at worst), and the change from one channel to another 0.13 eV off, while three monolayer transistors' electron barriers (Xing et al. and Liu et al.) were 0.16 to 0.63 eV under the calculated ones. The change from one contact to another is much less sure: in those spectra it was 0.23 eV off, no better than predicting no change (0.20), and in devices, mostly of thicker flakes that were calculated as one sheet, it was 0.34 eV off against 0.42, a gain that rests on one laboratory's series, with only 5 of 14 large calculated changes measured at half their size or more. One more measured contact gave no result, as its relaxation didn't settle. A later comparison, with one spectrum each of MoSSe, WSSe, PtTe₂, phosphorene, arsenene and PbI₂ (such as that of Sakano et al.), was worse: their hole barriers were 0.38 eV off (0.73 for phosphorene), and a change of channel 0.41 eV, against 0.73 for predicting none. Beyond those, only the dichalcogenides of Mo and W, PtSe₂, InSe and GaSe were compared. The other properties, the metallic compounds and most of the other contacts weren't.", "properties": {"electron barrier": {"bar": "missed, with an error of 0.23 eV in a change of contact in spectra, against 0.20 for predicting no change, though it met the bar in devices and, over all the spectra, for a change of channel", "least_change_taken_as_resolved": "0.45 eV"}, "hole barrier": {"bar": "missed, with an error of 0.23 eV in a change of contact in spectra, against 0.20 for predicting no change, though it met the bar in devices and, over all the spectra, for a change of channel", "least_change_taken_as_resolved": "0.45 eV"}}, "failed": {"a barrier's change between two contacts, against spectra": "an error in a change of 0.23 eV, against a bar of 0.40 and 0.20 for predicting no change, though it beat that against devices"}}, "limits": "This is an ideal, clean and static contact to an undoped sheet, unlike a metal that is evaporated straight onto one. The free sheet's edges are moved rigidly, which leaves out the contact's screening of the gap and the mixing of their states. Barriers read from transistors can be far lower. Only pure Fe, Co and Ni have spin, and no charge density wave is looked for, though a contact's free top layer can relax into one. The sheet can shift one thin slab's work function by up to about 0.3 eV.", "caution": "Some of these results are doubtful; see the notes after them.", "definitions": "The electron barrier is the sheet's conduction edge less the Fermi level, and the hole barrier the Fermi level less its valence edge. The spacing is between the two facing planes of atoms. The work of separation parts the two without letting either relax.", "free_sheet": {"structure": "quintuple layer", "lattice_A": [4.129, 4.129], "ionisation_energy_eV": 6.283, "electron_affinity_eV": 5.511}, "values": {"electron_barrier_eV": -0.49, "hole_barrier_eV": 1.262, "work_function_of_slab_underside_eV": 5.216, "vacuum_level_change_on_adding_sheet_eV": -0.168, "rigid_work_of_separation_J_per_m2": 0.37, "spacing_between_outer_planes_A": 2.91}, "cells": [{"contact_thickness": "9 planes", "contact_strains": [-0.0295, -0.0295], "area_A2": 103.38, "weight": 0.5, "values": {"electron_barrier_eV": -0.428, "hole_barrier_eV": 1.2, "work_function_of_slab_underside_eV": 5.253, "vacuum_level_change_on_adding_sheet_eV": -0.145, "rigid_work_of_separation_J_per_m2": 0.356, "spacing_between_outer_planes_A": 2.954}, "largest_force_eV_per_A": 0.014, "structure_from_learned_potential": {"cell_A": [[-2.065, 10.729, 0.0], [-8.259, -7.152, 0.0], [0.0, 0.0, 31.829]], "symbols": ["Bi", "Bi", "Se", "Se", "Se", "Bi", "Bi", "Se", "Se", "Se", "Bi", "Bi", "Se", "Se", "Se", "Bi", "Bi", "Se", "Se", "Se", "Bi", "Bi", "Se", "Se", "Se", "Bi", "Bi", "Se", "Se", "Se", "Bi", "Bi", "Se", "Se", "Se", "Si", "Si", "Si", "Si", "Si", "Si", "Si", "Si", "Si", "Co", "Co", "Co", "Co", "Co", "Co", "Co", "Co", "Co", "Si", "Si", "Si", "Si", "Si", "Si", "Si", "Si", "Si", "Si", "Si", "Si", "Si", "Si", "Si", "Si", "Si", "Si", "Co", "Co", "Co", "Co", "Co", "Co", "Co", "Co", "Co", "Si", "Si", "Si", "Si", "Si", "Si", "Si", "Si", "Si", "Si", "Si", "Si", "Si", "Si", "Si", "Si", "Si", "Si", "Co", "Co", "Co", "Co", "Co", "Co", "Co", "Co", "Co", "Si", "Si", "Si", "Si", "Si", "Si", "Si", "Si", "Si"], "positions_A": [[-16.536, 0.052, 23.267], [-14.462, 1.245, 19.385], [-16.523, 2.437, 21.342], [-16.516, 0.04, 17.822], [-14.457, 1.251, 24.826], [-18.59, 3.627, 23.269], [-16.519, 4.821, 19.389], [-18.597, 6.0, 21.319], [-18.598, 3.628, 17.82], [-16.534, 4.825, 24.826], [-14.467, 3.62, 23.268], [-12.396, 4.826, 19.378], [-14.451, 6.019, 21.29], [-14.446, 3.646, 17.815], [-12.394, 4.831, 24.829], [-16.538, 7.202, 23.273], [-14.459, 8.398, 19.386], [-16.523, 9.585, 21.289], [-16.526, 7.175, 17.828], [-14.463, 8.398, 24.819], [-10.338, 3.625, 23.27], [-8.259, 4.821, 19.384], [-10.316, 6.008, 21.319], [-10.323, 3.625, 17.798], [-8.258, 4.81, 24.826], [-12.396, 7.197, 23.276], [-10.33, 8.401, 19.39], [-12.401, 9.591, 21.297], [-12.358, 7.221, 17.825], [-10.329, 8.387, 24.829], [-14.462, 10.785, 23.274], [-12.396, 11.968, 19.382], [-14.464, 13.18, 21.315], [-14.48, 10.809, 17.824], [-12.41, 11.967, 24.828], [-1.365, 7.155, 14.684], [-4.131, 4.767, 14.656], [-0.694, 3.57, 14.684], [-6.889, 2.391, 14.68], [-3.447, 1.178, 14.683], [-0.003, -0.0, 14.732], [-6.196, -1.193, 14.672], [-4.811, 8.343, 14.685], [-7.581, 5.97, 14.68], [-2.763, 3.164, 13.994], [-5.516, 0.799, 14.0], [-2.059, -0.404, 14.012], [-8.261, -1.602, 14.001], [-4.808, -2.78, 14.0], [-3.428, 6.749, 13.994], [-7.578, -5.173, 14.012], [-6.2, 4.382, 13.993], [-8.951, 1.992, 14.012], [-2.061, 5.155, 13.154], [-4.826, 2.781, 13.153], [-1.376, 1.581, 13.156], [-7.578, 0.396, 13.159], [-4.126, -0.79, 13.16], [-2.748, 8.743, 13.156], [-6.879, -3.185, 13.16], [-5.5, 6.363, 13.153], [-8.265, 3.975, 13.156], [-8.947, 1.987, 11.695], [-3.441, 6.755, 11.695], [-8.259, -1.589, 11.695], [-6.194, 4.371, 11.695], [-2.753, 3.179, 11.695], [-7.571, -5.166, 11.695], [-5.506, 0.795, 11.695], [-2.065, -0.397, 11.695], [-4.818, -2.782, 11.695], [-2.065, 5.166, 10.845], [-4.818, 2.782, 10.845], [-1.376, 1.589, 10.845], [-7.571, 0.397, 10.845], [-4.13, -0.795, 10.845], [-2.753, 8.742, 10.845], [-6.882, -3.179, 10.845], [-5.506, 6.358, 10.845], [-8.259, 3.974, 10.845], [-1.376, 7.152, 9.997], [-4.13, 4.768, 9.997], [-0.688, 3.576, 9.997], [-6.882, 2.384, 9.997], [-3.441, 1.192, 9.997], [0.0, 0.0, 9.997], [-6.194, -1.192, 9.997], [-4.818, 8.344, 9.997], [-7.571, 5.96, 9.997], [-8.259, 3.974, 8.532], [-2.753, 8.742, 8.532], [-7.571, 0.397, 8.532], [-5.506, 6.358, 8.532], [-2.065, 5.166, 8.532], [-6.882, -3.179, 8.532], [-4.818, 2.782, 8.532], [-1.376, 1.589, 8.532], [-4.13, -0.795, 8.532], [-1.376, 7.152, 7.675], [-4.13, 4.768, 7.675], [-0.688, 3.576, 7.675], [-6.882, 2.384, 7.675], [-3.441, 1.192, 7.675], [0.0, 0.0, 7.675], [-6.194, -1.192, 7.675], [-4.818, 8.344, 7.675], [-7.571, 5.96, 7.675], [-8.947, 1.987, 7.0], [-3.441, 6.755, 7.0], [-8.259, -1.589, 7.0], [-6.194, 4.371, 7.0], [-2.753, 3.179, 7.0], [-7.571, -5.166, 7.0], [-5.506, 0.795, 7.0], [-2.065, -0.397, 7.0], [-4.818, -2.782, 7.0]]}, "structure_after_dft": {"cell_A": [[-2.065, 10.729, 0.0], [-8.259, -7.152, 0.0], [0.0, 0.0, 31.829]], "symbols": ["Bi", "Bi", "Se", "Se", "Se", "Bi", "Bi", "Se", "Se", "Se", "Bi", "Bi", "Se", "Se", "Se", "Bi", "Bi", "Se", "Se", "Se", "Bi", "Bi", "Se", "Se", "Se", "Bi", "Bi", "Se", "Se", "Se", "Bi", "Bi", "Se", "Se", "Se", "Si", "Si", "Si", "Si", "Si", "Si", "Si", "Si", "Si", "Co", "Co", "Co", "Co", "Co", "Co", "Co", "Co", "Co", "Si", "Si", "Si", "Si", "Si", "Si", "Si", "Si", "Si", "Si", "Si", "Si", "Si", "Si", "Si", "Si", "Si", "Si", "Co", "Co", "Co", "Co", "Co", "Co", "Co", "Co", "Co", "Si", "Si", "Si", "Si", "Si", "Si", "Si", "Si", "Si", "Si", "Si", "Si", "Si", "Si", "Si", "Si", "Si", "Si", "Co", "Co", "Co", "Co", "Co", "Co", "Co", "Co", "Co", "Si", "Si", "Si", "Si", "Si", "Si", "Si", "Si", "Si"], "positions_A": [[-16.525, 0.06, 23.243], [-14.455, 1.25, 19.365], [-16.522, 2.44, 21.353], [-16.514, 0.056, 17.785], [-14.456, 1.251, 24.803], [-18.582, 3.632, 23.243], [-16.524, 4.826, 19.365], [-18.597, 6.004, 21.29], [-18.591, 3.62, 17.784], [-16.523, 4.826, 24.802], [-14.459, 3.627, 23.243], [-12.396, 4.834, 19.337], [-14.437, 6.012, 21.277], [-14.462, 3.643, 17.778], [-12.379, 4.84, 24.8], [-16.53, 7.204, 23.242], [-14.457, 8.4, 19.368], [-16.536, 9.58, 21.279], [-16.51, 7.18, 17.776], [-14.458, 8.401, 24.785], [-10.328, 3.632, 23.242], [-8.252, 4.822, 19.341], [-10.314, 6.01, 21.293], [-10.325, 3.629, 17.716], [-8.254, 4.804, 24.799], [-12.383, 7.204, 23.242], [-10.327, 8.397, 19.368], [-12.398, 9.611, 21.284], [-12.371, 7.235, 17.775], [-10.328, 8.397, 24.804], [-14.456, 10.794, 23.243], [-12.399, 11.968, 19.338], [-14.46, 13.183, 21.288], [-14.492, 10.791, 17.773], [-12.413, 11.978, 24.801], [-1.36, 7.157, 14.812], [-4.128, 4.768, 14.787], [-0.682, 3.57, 14.809], [-6.893, 2.38, 14.806], [-3.445, 1.175, 14.814], [-0.001, 0.001, 14.904], [-6.195, -1.192, 14.792], [-4.815, 8.353, 14.811], [-7.583, 5.972, 14.81], [-2.756, 3.165, 14.053], [-5.513, 0.799, 14.056], [-2.046, -0.395, 14.063], [-8.26, -1.598, 14.057], [-4.809, -2.777, 14.057], [-3.429, 6.758, 14.052], [-7.578, -5.182, 14.063], [-6.202, 4.38, 14.052], [-8.961, 2.002, 14.063], [-2.064, 5.156, 13.184], [-4.825, 2.785, 13.184], [-1.375, 1.585, 13.178], [-7.582, 0.4, 13.188], [-4.122, -0.787, 13.187], [-2.751, 8.744, 13.178], [-6.879, -3.188, 13.188], [-5.499, 6.363, 13.184], [-8.263, 3.975, 13.178], [-8.947, 1.987, 11.738], [-3.441, 6.755, 11.738], [-8.259, -1.589, 11.738], [-6.194, 4.371, 11.738], [-2.753, 3.179, 11.738], [-7.571, -5.166, 11.738], [-5.506, 0.795, 11.738], [-2.065, -0.397, 11.738], [-4.818, -2.782, 11.738], [-2.065, 5.166, 10.863], [-4.818, 2.782, 10.863], [-1.376, 1.589, 10.863], [-7.571, 0.397, 10.863], [-4.13, -0.795, 10.863], [-2.753, 8.742, 10.863], [-6.882, -3.179, 10.863], [-5.506, 6.358, 10.863], [-8.259, 3.974, 10.863], [-1.376, 7.152, 9.99], [-4.13, 4.768, 9.99], [-0.688, 3.576, 9.99], [-6.882, 2.384, 9.99], [-3.441, 1.192, 9.99], [0.0, 0.0, 9.99], [-6.194, -1.192, 9.99], [-4.818, 8.344, 9.99], [-7.571, 5.96, 9.99], [-8.259, 3.974, 8.544], [-2.753, 8.742, 8.544], [-7.571, 0.397, 8.544], [-5.506, 6.358, 8.544], [-2.065, 5.166, 8.544], [-6.882, -3.179, 8.544], [-4.818, 2.782, 8.544], [-1.376, 1.589, 8.544], [-4.13, -0.795, 8.544], [-1.376, 7.152, 7.667], [-4.13, 4.768, 7.667], [-0.688, 3.576, 7.667], [-6.882, 2.384, 7.667], [-3.441, 1.192, 7.667], [0.0, 0.0, 7.667], [-6.194, -1.192, 7.667], [-4.818, 8.344, 7.667], [-7.571, 5.96, 7.667], [-8.947, 1.987, 6.922], [-3.441, 6.755, 6.922], [-8.259, -1.589, 6.922], [-6.194, 4.371, 6.922], [-2.753, 3.179, 6.922], [-7.571, -5.166, 6.922], [-5.506, 0.795, 6.922], [-2.065, -0.397, 6.922], [-4.818, -2.782, 6.922]]}}, {"contact_thickness": "12 planes", "contact_strains": [-0.0295, -0.0295], "area_A2": 103.38, "weight": 0.5, "values": {"electron_barrier_eV": -0.552, "hole_barrier_eV": 1.324, "work_function_of_slab_underside_eV": 5.179, "vacuum_level_change_on_adding_sheet_eV": -0.191, "rigid_work_of_separation_J_per_m2": 0.383, "spacing_between_outer_planes_A": 2.866}, "largest_force_eV_per_A": 0.011, "structure_from_learned_potential": {"cell_A": [[-2.065, 10.729, 0.0], [-8.259, -7.152, 0.0], [0.0, 0.0, 34.973]], "symbols": ["Bi", "Bi", "Se", "Se", "Se", "Bi", "Bi", "Se", "Se", "Se", "Bi", "Bi", "Se", "Se", "Se", "Bi", "Bi", "Se", "Se", "Se", "Bi", "Bi", "Se", "Se", "Se", "Bi", "Bi", "Se", "Se", "Se", "Bi", "Bi", "Se", "Se", "Se", "Si", "Si", "Si", "Si", "Si", "Si", "Si", "Si", "Si", "Co", "Co", "Co", "Co", "Co", "Co", "Co", "Co", "Co", "Si", "Si", "Si", "Si", "Si", "Si", "Si", "Si", "Si", "Si", "Si", "Si", "Si", "Si", "Si", "Si", "Si", "Si", "Co", "Co", "Co", "Co", "Co", "Co", "Co", "Co", "Co", "Si", "Si", "Si", "Si", "Si", "Si", "Si", "Si", "Si", "Si", "Si", "Si", "Si", "Si", "Si", "Si", "Si", "Si", "Co", "Co", "Co", "Co", "Co", "Co", "Co", "Co", "Co", "Si", "Si", "Si", "Si", "Si", "Si", "Si", "Si", "Si", "Si", "Si", "Si", "Si", "Si", "Si", "Si", "Si", "Si", "Co", "Co", "Co", "Co", "Co", "Co", "Co", "Co", "Co", "Si", "Si", "Si", "Si", "Si", "Si", "Si", "Si", "Si"], "positions_A": [[-16.534, 0.05, 26.411], [-14.462, 1.242, 22.527], [-16.522, 2.434, 24.486], [-16.516, 0.037, 20.964], [-14.456, 1.248, 27.97], [-18.589, 3.624, 26.414], [-16.518, 4.818, 22.532], [-18.596, 5.997, 24.463], [-18.597, 3.627, 20.962], [-16.532, 4.823, 27.971], [-14.466, 3.618, 26.412], [-12.395, 4.822, 22.523], [-14.45, 6.015, 24.435], [-14.446, 3.643, 20.958], [-12.393, 4.827, 27.973], [-16.537, 7.199, 26.417], [-14.458, 8.396, 22.531], [-16.523, 9.583, 24.434], [-16.525, 7.174, 20.972], [-14.462, 8.395, 27.964], [-10.337, 3.622, 26.415], [-8.258, 4.818, 22.529], [-10.316, 6.006, 24.463], [-10.322, 3.622, 20.944], [-8.258, 4.807, 27.97], [-12.395, 7.194, 26.42], [-10.329, 8.399, 22.532], [-12.399, 9.588, 24.442], [-12.359, 7.218, 20.969], [-10.328, 8.384, 27.973], [-14.462, 10.782, 26.418], [-12.395, 11.965, 22.527], [-14.464, 13.176, 24.459], [-14.477, 10.805, 20.968], [-12.409, 11.965, 27.973], [-1.365, 7.156, 17.824], [-4.13, 4.768, 17.796], [-0.693, 3.57, 17.823], [-6.889, 2.391, 17.82], [-3.447, 1.18, 17.822], [-0.003, 0.0, 17.869], [-6.195, -1.192, 17.812], [-4.811, 8.344, 17.824], [-7.581, 5.97, 17.819], [-2.763, 3.165, 17.136], [-5.516, 0.799, 17.142], [-2.059, -0.403, 17.153], [-8.261, -1.601, 17.143], [-4.808, -2.78, 17.141], [-3.428, 6.75, 17.136], [-7.578, -5.172, 17.153], [-6.2, 4.382, 17.134], [-8.95, 1.993, 17.153], [-2.061, 5.156, 16.294], [-4.826, 2.782, 16.293], [-1.376, 1.582, 16.297], [-7.577, 0.396, 16.3], [-4.126, -0.789, 16.302], [-2.748, 8.744, 16.297], [-6.878, -3.184, 16.302], [-5.5, 6.363, 16.294], [-8.265, 3.976, 16.297], [-8.947, 1.987, 14.836], [-3.441, 6.755, 14.836], [-8.259, -1.589, 14.836], [-6.194, 4.371, 14.836], [-2.753, 3.179, 14.836], [-7.571, -5.166, 14.836], [-5.506, 0.795, 14.836], [-2.065, -0.397, 14.836], [-4.818, -2.782, 14.836], [-2.065, 5.166, 13.991], [-4.818, 2.782, 13.991], [-1.376, 1.589, 13.991], [-7.571, 0.397, 13.991], [-4.13, -0.795, 13.991], [-2.753, 8.742, 13.991], [-6.882, -3.179, 13.991], [-5.506, 6.358, 13.991], [-8.259, 3.974, 13.991], [-1.376, 7.152, 13.15], [-4.13, 4.768, 13.15], [-0.688, 3.576, 13.15], [-6.882, 2.384, 13.15], [-3.441, 1.192, 13.15], [0.0, 0.0, 13.15], [-6.194, -1.192, 13.15], [-4.818, 8.344, 13.15], [-7.571, 5.96, 13.15], [-8.259, 3.974, 11.684], [-2.753, 8.742, 11.684], [-7.571, 0.397, 11.684], [-5.506, 6.358, 11.684], [-2.065, 5.166, 11.684], [-6.882, -3.179, 11.684], [-4.818, 2.782, 11.684], [-1.376, 1.589, 11.684], [-4.13, -0.795, 11.684], [-1.376, 7.152, 10.84], [-4.13, 4.768, 10.84], [-0.688, 3.576, 10.84], [-6.882, 2.384, 10.84], [-3.441, 1.192, 10.84], [0.0, 0.0, 10.84], [-6.194, -1.192, 10.84], [-4.818, 8.344, 10.84], [-7.571, 5.96, 10.84], [-8.947, 1.987, 9.997], [-3.441, 6.755, 9.997], [-8.259, -1.589, 9.997], [-6.194, 4.371, 9.997], [-2.753, 3.179, 9.997], [-7.571, -5.166, 9.997], [-5.506, 0.795, 9.997], [-2.065, -0.397, 9.997], [-4.818, -2.782, 9.997], [-5.506, -4.768, 8.532], [-8.259, -7.152, 8.532], [-6.882, 2.384, 8.532], [-2.753, -2.384, 8.532], [-1.376, 7.152, 8.532], [-6.194, -1.192, 8.532], [-4.13, 4.768, 8.532], [-0.688, 3.576, 8.532], [-3.441, 1.192, 8.532], [-8.947, 1.987, 7.674], [-3.441, 6.755, 7.674], [-8.259, -1.589, 7.674], [-6.194, 4.371, 7.674], [-2.753, 3.179, 7.674], [-7.571, -5.166, 7.674], [-5.506, 0.795, 7.674], [-2.065, -0.397, 7.674], [-4.818, -2.782, 7.674], [-8.259, 3.974, 7.0], [-2.753, 8.742, 7.0], [-7.571, 0.397, 7.0], [-5.506, 6.358, 7.0], [-2.065, 5.166, 7.0], [-6.882, -3.179, 7.0], [-4.818, 2.782, 7.0], [-1.376, 1.589, 7.0], [-4.13, -0.795, 7.0]]}, "structure_after_dft": {"cell_A": [[-2.065, 10.729, 0.0], [-8.259, -7.152, 0.0], [0.0, 0.0, 34.973]], "symbols": ["Bi", "Bi", "Se", "Se", "Se", "Bi", "Bi", "Se", "Se", "Se", "Bi", "Bi", "Se", "Se", "Se", "Bi", "Bi", "Se", "Se", "Se", "Bi", "Bi", "Se", "Se", "Se", "Bi", "Bi", "Se", "Se", "Se", "Bi", "Bi", "Se", "Se", "Se", "Si", "Si", "Si", "Si", "Si", "Si", "Si", "Si", "Si", "Co", "Co", "Co", "Co", "Co", "Co", "Co", "Co", "Co", "Si", "Si", "Si", "Si", "Si", "Si", "Si", "Si", "Si", "Si", "Si", "Si", "Si", "Si", "Si", "Si", "Si", "Si", "Co", "Co", "Co", "Co", "Co", "Co", "Co", "Co", "Co", "Si", "Si", "Si", "Si", "Si", "Si", "Si", "Si", "Si", "Si", "Si", "Si", "Si", "Si", "Si", "Si", "Si", "Si", "Co", "Co", "Co", "Co", "Co", "Co", "Co", "Co", "Co", "Si", "Si", "Si", "Si", "Si", "Si", "Si", "Si", "Si", "Si", "Si", "Si", "Si", "Si", "Si", "Si", "Si", "Si", "Co", "Co", "Co", "Co", "Co", "Co", "Co", "Co", "Co", "Si", "Si", "Si", "Si", "Si", "Si", "Si", "Si", "Si"], "positions_A": [[-16.524, 0.061, 26.307], [-14.452, 1.253, 22.433], [-16.52, 2.44, 24.43], [-16.506, 0.052, 20.85], [-14.452, 1.252, 27.866], [-18.579, 3.631, 26.307], [-16.524, 4.825, 22.435], [-18.598, 5.999, 24.351], [-18.595, 3.616, 20.848], [-16.522, 4.826, 27.866], [-14.457, 3.625, 26.308], [-12.397, 4.838, 22.402], [-14.431, 6.013, 24.332], [-14.459, 3.652, 20.841], [-12.374, 4.843, 27.863], [-16.53, 7.202, 26.306], [-14.455, 8.4, 22.43], [-16.535, 9.576, 24.334], [-16.509, 7.167, 20.836], [-14.457, 8.4, 27.844], [-10.326, 3.631, 26.307], [-8.244, 4.821, 22.406], [-10.308, 6.009, 24.356], [-10.323, 3.626, 20.765], [-8.25, 4.798, 27.862], [-12.379, 7.202, 26.306], [-10.323, 8.394, 22.437], [-12.399, 9.613, 24.341], [-12.357, 7.239, 20.834], [-10.325, 8.395, 27.867], [-14.454, 10.795, 26.307], [-12.4, 11.962, 22.402], [-14.46, 13.187, 24.35], [-14.501, 10.798, 20.829], [-12.417, 11.978, 27.864], [-1.356, 7.156, 17.959], [-4.129, 4.767, 17.928], [-0.685, 3.568, 17.954], [-6.894, 2.382, 17.95], [-3.448, 1.169, 17.962], [-0.001, 0.001, 18.065], [-6.196, -1.193, 17.934], [-4.813, 8.351, 17.958], [-7.586, 5.976, 17.955], [-2.761, 3.16, 17.196], [-5.517, 0.8, 17.2], [-2.043, -0.396, 17.205], [-8.26, -1.602, 17.201], [-4.807, -2.775, 17.201], [-3.424, 6.756, 17.196], [-7.58, -5.186, 17.205], [-6.204, 4.384, 17.195], [-8.964, 2.005, 17.205], [-2.064, 5.151, 16.349], [-4.829, 2.785, 16.348], [-1.377, 1.584, 16.343], [-7.586, 0.399, 16.352], [-4.122, -0.784, 16.352], [-2.752, 8.742, 16.343], [-6.877, -3.191, 16.351], [-5.496, 6.365, 16.349], [-8.263, 3.975, 16.343], [-8.947, 1.987, 14.887], [-3.441, 6.755, 14.887], [-8.259, -1.589, 14.887], [-6.194, 4.371, 14.887], [-2.753, 3.179, 14.887], [-7.571, -5.166, 14.887], [-5.506, 0.795, 14.887], [-2.065, -0.397, 14.887], [-4.818, -2.782, 14.887], [-2.065, 5.166, 14.038], [-4.818, 2.782, 14.038], [-1.376, 1.589, 14.038], [-7.571, 0.397, 14.038], [-4.13, -0.795, 14.038], [-2.753, 8.742, 14.038], [-6.882, -3.179, 14.038], [-5.506, 6.358, 14.038], [-8.259, 3.974, 14.038], [-1.376, 7.152, 13.185], [-4.13, 4.768, 13.185], [-0.688, 3.576, 13.185], [-6.882, 2.384, 13.185], [-3.441, 1.192, 13.185], [0.0, 0.0, 13.185], [-6.194, -1.192, 13.185], [-4.818, 8.344, 13.185], [-7.571, 5.96, 13.185], [-8.259, 3.974, 11.727], [-2.753, 8.742, 11.727], [-7.571, 0.397, 11.727], [-5.506, 6.358, 11.727], [-2.065, 5.166, 11.727], [-6.882, -3.179, 11.727], [-4.818, 2.782, 11.727], [-1.376, 1.589, 11.727], [-4.13, -0.795, 11.727], [-1.376, 7.152, 10.875], [-4.13, 4.768, 10.875], [-0.688, 3.576, 10.875], [-6.882, 2.384, 10.875], [-3.441, 1.192, 10.875], [0.0, 0.0, 10.875], [-6.194, -1.192, 10.875], [-4.818, 8.344, 10.875], [-7.571, 5.96, 10.875], [-8.947, 1.987, 10.022], [-3.441, 6.755, 10.022], [-8.259, -1.589, 10.022], [-6.194, 4.371, 10.022], [-2.753, 3.179, 10.022], [-7.571, -5.166, 10.022], [-5.506, 0.795, 10.022], [-2.065, -0.397, 10.022], [-4.818, -2.782, 10.022], [-5.506, -4.768, 8.566], [-8.259, -7.152, 8.566], [-6.882, 2.384, 8.566], [-2.753, -2.384, 8.566], [-1.376, 7.152, 8.566], [-6.194, -1.192, 8.566], [-4.13, 4.768, 8.566], [-0.688, 3.576, 8.566], [-3.441, 1.192, 8.566], [-8.947, 1.987, 7.703], [-3.441, 6.755, 7.703], [-8.259, -1.589, 7.703], [-6.194, 4.371, 7.703], [-2.753, 3.179, 7.703], [-7.571, -5.166, 7.703], [-5.506, 0.795, 7.703], [-2.065, -0.397, 7.703], [-4.818, -2.782, 7.703], [-8.259, 3.974, 6.957], [-2.753, 8.742, 6.957], [-7.571, 0.397, 6.957], [-5.506, 6.358, 6.957], [-2.065, 5.166, 6.957], [-6.882, -3.179, 6.957], [-4.818, 2.782, 6.957], [-1.376, 1.589, 6.957], [-4.13, -0.795, 6.957]]}}], "notes_on_the_results": {"notes": ["in the slab's own method the sheet's conduction edge lies at +0.02 eV from the Fermi level, so with 0.1 eV of smearing electrons enter that band and hold the Fermi level there; the electron barrier uses HSE06's edge with its spin–orbit shift, which lies at −0.51 eV from that one", "a negative electron barrier means that there is none, and its size is overstated, by up to 0.51 eV, since in the slab's own method, which has no spin–orbit coupling, that band begins to fill so much later"]}, "run_times": ["starting structure from the learned potential PET-MAD, 2 runs (116 to 143 atoms): 60 to 85 s each on 16 vCPUs (AMD EPYC).", "r²SCAN+rVV10 relaxation in our DFT code, 2 runs (116 to 143 atoms): 756 to 791 s each on 60 vCPUs (Intel Xeon).", "r²SCAN+rVV10 single point in our DFT code, 2 runs (116 to 143 atoms): 167 to 547 s each on 60 vCPUs (AMD EPYC).", "r²SCAN+rVV10 single points on the whole and its two parts in our DFT code, 2 runs (116 to 143 atoms): 220 to 295 s each on 60 vCPUs (Intel Xeon).", "HSE06 run on the free sheet of Bi₂Se₃ for its spin–orbit shifts, without the coupling, started from r²SCAN, in our DFT code (5 atoms): 58 s on 16 vCPUs (Intel Xeon).", "HSE06 run on the free sheet of Bi₂Se₃ for its spin–orbit shifts, with the coupling, started from r²SCAN, in our DFT code (5 atoms): 725 s on 16 vCPUs (Intel Xeon)."]}